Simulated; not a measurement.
{"formula": "ZnS", "space_group": "F-43m", "property": "the electronic and static permittivities, Born charges and optical vibrations at Γ", "method": {"name": "the dielectric response, starting from the crystal as relaxed in HSEsol", "program": "our DFT code", "run_in": "HSEsol", "as_run": ["Our DFT code calculated the response to a field and the vibrations at Γ by perturbation theory in HSEsol, for the relaxed crystal."], "by_quantity": ["birefringence: HSEsol, of the electrons alone, at long wavelengths; in size", "refractive index: HSEsol, of the electrons alone, at long wavelengths"], "in_general": "Perturbation theory gives the electronic permittivity and, except in most magnets, the Born charges. Where it can't take the ground state's functional, another stands in. Harmonic vibrations give the ions' part. Against measurements, r²SCAN's electronic permittivity was typically 5% off (HSE06's 2%), at worst 31% high or 66% low, and the top frequency 3%. Across 120 crystals, r²SCAN's static permittivity was typically 4% off below 20, and 21% above. Our DFT code gives the electrons' response and force constants. A repeat uses VASP. Our own scripts take slopes where runs give only forces or Berry phases, impose symmetry and sum rules, find the modes, and apply Gonze and Lee's formulas."}, "notes": ["Our DFT code calculated the response to a field and the vibrations at Γ by perturbation theory in HSEsol, for the relaxed crystal."], "structure": {"cell": {"a": 5.366}, "sites": [["Zn", "4a", 0, 0, 0], ["S", "4c", 0.25, 0.25, 0.25]], "relaxed_in": "HSEsol", "starting_structure": "a measured one from the Crystallography Open Database"}, "values": {"electronic_permittivity": 5.25, "static_permittivity": 8.1, "refractive_index": 2.291, "birefringence": 0, "lowest_optical_vibration_at_Γ_in_cm⁻¹": 284, "highest_vibration_at_Γ_without_the_longitudinal_shift_in_cm⁻¹": 284, "highest_vibration_at_Γ_with_the_longitudinal_shift_in_cm⁻¹": 353}, "notes_on_the_results": {"notes": ["Electronic permittivity ε∞, with the ions held: 5.25. Well below the gap and above the vibrations, the mean gives a refractive index of 2.291.", "Born charges in e, as means over directions: Zn +1.98, S −1.98.", "Static permittivity, with the ions free and the cell held: 8.13. The ions' part comes from the vibration at 284 cm⁻¹, whose kinetic energy is 67% S and 33% Zn.", "Optical vibrations at Γ, without the longitudinal shift, in cm⁻¹: 284* (×3). Those marked * are infrared-active. With the field that a long polar wave brings, the highest frequency in any direction is 353 cm⁻¹."]}, "run_times": {"this_calculation": ["Our DFT code, HSEsol DFPT Γ-point phonons with their ground state (2 atoms, 7×7×7 k-mesh): 59 s on 16 vCPUs (Intel Xeon).", "Our DFT code, HSEsol single point (2 atoms, 5×5×5 k-mesh): 7 s on 16 vCPUs (Intel Xeon).", "Our DFT code, HSEsol DFPT permittivity and Born charges with their ground state (2 atoms, 5×5×5 k-mesh, 6×6×6 k-mesh for the field's response in a reduced basis, 4×4×4 k-mesh for the exact exchange in that response): 49 s on 16 vCPUs (Intel Xeon).", "Together these used 31 vCPU-minutes."]}}